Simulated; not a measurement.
{"formula": "HoNiSb", "space_group": "F-43m", "property": "relaxed structure and ground state", "method": {"name": "revTPSS", "program": "VASP 6.6.1", "in_general": "The crystal is relaxed with density functional theory in VASP, a plane-wave PAW code, using revTPSS, a meta-GGA functional, with spin. DFT starts from a learned potential's guess (PET-MAD or PET-OMat) where that lies near the starting structure, and from the starting structure too where the guess goes far. A few collinear magnetic orders are tried wherever a moment survives, and the relaxation keeps the starting symmetry unless such an order lowers it. All this is at 0 K, for perfectly ordered crystals, without zero-point energy, spin–orbit coupling, a Hubbard U or long-range dispersion forces. VASP gives the energies, forces and stresses, and our own optimiser moves the atoms and the cell, with the stress corrected for the finite cutoff.", "caveats": ["Holding 4f in the core can leave false steps in formation energy against La and Lu, which keep it in the valence. We haven't measured them in revTPSS. A frozen 4f shell overstates the lanthanides' contraction. In our r²SCAN tests against measured cells, insulators' volumes were typically 2% too large with Pr or Nd and 1 to 2% too small with Dy to Tm, against 0.5% too large with Y, La or Lu.", "In our tests this functional took one or more elements, which it isn't run on, to energies that seem too low by over 0.1 eV per atom. A compound could do the same.", "Our PAW files hold the 4f electrons of Ho in the core, as those of a trivalent ion, so its 4f moments and levels are left out unless a method treats that shell by name."]}, "notes": ["Ho is calculated as trivalent, with its 4f electrons held in the core, so their moment and levels are left out.", "Holding 4f in the core can leave false steps in formation energy against La and Lu, which keep it in the valence. We haven't measured them in revTPSS. A frozen 4f shell overstates the lanthanides' contraction. In our r²SCAN tests against measured cells, insulators' volumes were typically 2% too large with Pr or Nd and 1 to 2% too small with Dy to Tm, against 0.5% too large with Y, La or Lu."], "values": {"volume_Å3_per_atom": 20.26, "density_g_per_cm3": 9.44, "formation_energy_eV_per_atom": -0.918, "band_gap_eV": 0.27, "least_direct_gap_eV": 1.25, "magnetic_order_without_4f_moments": "none"}, "structure": {"cell": {"a": 6.241}, "sites": [["Ho", "4a", 0, 0, 0], ["Ni", "4c", 0.25, 0.25, 0.25], ["Sb", "4b", 0.5, 0.5, 0.5]], "relaxed_in": "revTPSS", "starting_structure": "a measured one from the Crystallography Open Database", "before_relaxation": {"space_group": "F-43m", "cell": {"a": 6.29}, "sites": [["Ho", "4a", 0, 0, 0], ["Ni", "4c", 0.25, 0.25, 0.25], ["Sb", "4b", 0.5, 0.5, 0.5]]}}, "measured": ["Measured at an unlisted temperature: a = 6.290 Å (Proc. Rare Earth Res. Conf., 11th 2, 642, 1974; COD 1537832). The relaxed volume is 2.3% smaller."], "notes_on_the_results": {"notes": ["Relaxed HoNiSb: space group F-43m, 3 atoms in the primitive cell, 20.26 Å³ per atom, 9.44 g/cm³", "Neighbours: Ho has 4 Ni at 2.70 Å and 6 Sb at 3.12 Å. Ni has 4 Ho at 2.70 Å and 4 Sb at 2.70 Å. Sb has 4 Ni at 2.70 Å and 6 Ho at 3.12 Å.", "Formation energy: −0.918 eV per atom, from hcp Ho (space group P6_3/mmc), ferromagnetic fcc Ni (space group Fm-3m) and rhombohedral Sb (space group R-3m).", "Magnetism: no moments survive from a start with parallel spins. Ho's 4f moment is left out, since its 4f electrons are held in the core.", "Band gap (revTPSS): 0.27 eV, indirect, from Γ to X. The least direct gap is 1.25 eV, at a point near k = (0.17, 0.06, 0). Here k is in the reciprocal axes of the conventional cell."]}, "run_times": {"this_calculation": ["The learned potential PET-OMat, first guess at the structure, which DFT may not use (3 atoms): 7 s on 4 vCPUs (Intel Xeon).", "VASP, revTPSS single point, 5 runs (3 atoms): from 37 s (5×5×5 k-mesh, light settings) to 80 s (8×8×8 k-mesh) on 4 vCPUs, summing to 5.2 min.", "The learned potential PET-OMat, finite-difference Hessian to precondition DFT's relaxation, 2 runs (3 atoms): 10 s each on 4 vCPUs.", "VASP, revTPSS relaxation, 2 runs (3 atoms, 3 steps): 2.4 min (6×6×6 k-mesh) and 2.9 min (7×7×7 k-mesh) on 4 vCPUs (AMD EPYC).", "VASP, revTPSS single point with band energies (3 atoms, 7×7×7 k-mesh, bands at 99 k-points): 3.2 min on 4 vCPUs (AMD EPYC).", "Together these used 56 vCPU-minutes."]}}